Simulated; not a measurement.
{"formula": "KVO2(HPO4)", "space_group": "Pbca", "property": "relaxed structure and formation energy", "method": {"name": "r²SCAN", "program": "dft", "known_error": "On oxides and halides in our tests, it missed measured formation enthalpies by 0.07 eV per atom and volumes by 1% on average. Its competing phases and elements may have used any of our builds. Put on one zero, their energies agreed within 0.13 meV per atom in nine of ten, but about one magnetic run in fifty ended in another state."}, "notes": ["The hull is built from a list of measured and predicted phases of these elements, in the same method. Most of those were relaxed by a learned potential and then loosely by DFT, which in a few left the potential's cell as it was.", "In our tests the cohesive energies of 22 transition metals missed by 0.4 eV per atom on average, and a compound carries its elements' errors in proportion.", "A label such as O1 counts that element's sites, in the structure's order.", "Our list of phases has no other structure of this formula, so none was compared.", "In a chromate or an alkali metal's vanadate, the gap in r²SCAN can be too wide, as four were by 15 to 23% in our tests."], "structure": {"cell": {"a": 6.69, "b": 9.189, "c": 16.92}, "sites": [["K", "8c", 0.2297, 0.187, 0.1053], ["V", "8c", 0.0209, 0.5502, 0.7597], ["H", "8c", 0.2089, 0.1019, 0.4578], ["P", "8c", 0.1978, 0.1115, 0.9068], ["O", "8c", 0.0301, 0.1199, 0.2771], ["O", "8c", 0.0356, 0.0451, 0.8528], ["O", "8c", 0.1076, 0.634, 0.8581], ["O", "8c", 0.1276, 0.2477, 0.9471], ["O", "8c", 0.2227, 0.106, 0.7229], ["O", "8c", 0.2424, 0.5011, 0.474]], "relaxed_in": "r²SCAN", "before_relaxation": {"source": "a calculated one from the Materials Project", "space_group": "Pbca", "cell": {"a": 6.812, "b": 9.268, "c": 17.338}, "sites": [["K", "8c", 0.226, 0.1861, 0.1027], ["V", "8c", 0.0229, 0.5529, 0.7595], ["H", "8c", 0.2099, 0.1069, 0.4537], ["P", "8c", 0.1956, 0.11, 0.9049], ["O", "8c", 0.0284, 0.1201, 0.2773], ["O", "8c", 0.0336, 0.046, 0.8516], ["O", "8c", 0.1124, 0.6357, 0.8572], ["O", "8c", 0.1264, 0.2444, 0.9467], ["O", "8c", 0.222, 0.1087, 0.7226], ["O", "8c", 0.2392, 0.5057, 0.4695]]}}, "values": {"formation_energy_eV_per_atom": -2.297, "energy_above_hull_meV_per_atom": 0, "cohesive_energy_eV_per_atom": 5.13, "band_gap_eV": 2.57, "gap_is_direct": true, "least_direct_gap_eV": 2.57, "density_g_per_cm3": 2.78, "volume_Å3_per_atom": 13.0, "magnetic_order": "none", "dimensions_of_bonding": 3, "is_polar": false, "nearest_neighbours_Å": {"H–O": 1.02, "P–O": 1.5, "V–O": 1.59, "K–O": 2.75}, "neighbours": {"K": "10 O (7 at 2.75 to 2.89 and 3 at 3.26 to 3.36 Å) [1 more O at 3.63 Å]", "V": "5 O at 1.59 to 1.94 Å [VO₅ square pyramid]", "H": "1 O at 1.02 Å, facing 1 O at 1.50 Å (O–H···O 171°)", "P": "4 O at 1.50 to 1.57 Å", "O1": "1 V at 1.59 Å and 2 K at 2.89 and 3.26 Å", "O2": "1 P at 1.54 Å, 1 V at 1.94 Å (P–O–V 135°) and 2 K at 2.86 and 3.28 Å", "O3": "1 P at 1.55 Å, 1 V at 1.92 Å (P–O–V 131°) and 1 K at 2.86 Å", "O4": "1 H at 1.50 Å (bonded to another atom), 1 P at 1.50 Å and 2 K at 2.82 and 2.87 Å", "O5": "2 V at 1.73 and 1.90 Å (136° apart) and 2 K at 2.75 and 3.36 Å", "O6": "1 H at 1.02 Å, 1 P at 1.57 Å and 1 K at 2.82 Å"}, "shortest_distances_of_other_pairs_Å": {"V–V": 3.36, "K–P": 3.44, "K–V": 3.68}, "lowest_mixture_of_other_formulas": [{"formula": "KV2O4(PO4)", "space_group": "P-1", "share_of_atoms": 0.6, "formation_energy_eV_per_atom": -2.507}, {"formula": "KH2PO4", "space_group": "Fdd2", "share_of_atoms": 0.4, "formation_energy_eV_per_atom": -1.964, "structure_is_from": "the Materials Project"}], "energy_above_that_mixture_meV_per_atom": -7}, "notes_on_the_results": {"notes": ["DFT reaches this structure both by itself and after a learned potential has taken the relaxation's first steps. No distortion of lower symmetry was looked for, except any that an order of spins or orbitals brings, so the crystal may be unstable against one.", "Through its 5 O, V shares corners with 2 V (V–O–V 136°) and 2 P. Through its 4 O, P shares corners with 2 V. That count leaves out K.", "The formation energy is relative to bcc K, bcc V, H₂ molecules, black P (measured enthalpies usually start from red P or else from white P, which lies higher) and O₂ molecules.", "The relaxed crystal is itself among the listed phases, one from the Materials Project, and the Materials Project or the COD lists a sample in its space group.", "No moments survive from a start with parallel spins.", "The band gap is direct, at Γ."]}, "run_times": {"relaxation_and_ground_state": ["The learned potential PET-OMat, first guess at the structure, which DFT may not use (80 atoms): 12 s on 4 vCPUs (Intel Xeon).", "r²SCAN single point, 3 runs (80 atoms): from 19 s (12 k-points, spin-polarised) to 24 s (40 k-points) on 16 vCPUs (AMD EPYC), summing to 66 s.", "r²SCAN relaxation, 2 runs (80 atoms): 29 s (8 k-points, 9 steps) and 31 s (12 k-points, 8 steps) on 16 vCPUs (AMD EPYC).", "r²SCAN single point with band energies, 2 runs (80 atoms, 12 k-points): 17 s (bands at 4 k-points) and 36 s (bands at 39 k-points) on 16 vCPUs (AMD EPYC).", "Together these used 49 vCPU-minutes."]}}